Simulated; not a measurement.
{"formula": "BiTiRuO6", "space_group": "P312", "property": "phonon spectrum", "method": {"name": "harmonic phonons by finite displacements in r²SCAN", "program": "The DFT code for the forces and phonopy 4.13 for the interpolation, with our own scripts for the force constants and sums", "known_error": "In our tests of r²SCAN on magnetic insulators, mostly with a U, the highest optical frequency at Γ, without any longitudinal shift, was typically 1% from the measured one and at worst 35% (17 crystals), and the entropy, which lacks the spins' part, up to 22% too low (4)."}, "notes": ["The force constants are from frozen waves at 6 distinct wavevectors, on a superlattice that is at least 9 Å across. One 10.5 Å across wasn't run, since it might have passed our limits on one calculation's memory, time or number of runs.", "Its magnetic state has less symmetry than its space group, as has any distortion that comes with it, which can split modes, and where it makes two kinds of one named point, the softer is listed.", "The LO–TO splitting is from Born charges and ε∞ found by perturbation theory with PBEsol+U, on the crystal as relaxed in PBEsol+U, with a U of 3.5 eV on Ru, so the longitudinal modes and the highest frequency are less sure than the rest.", "On a superlattice under 10 Å across the displacements may be off by 5% or more, since it has few of the long waves on which they rest.", "The sums over the modes are given whether or not the crystal survives to each temperature, and leave out anharmonicity, thermal expansion and the spins' part.", "An instability between the calculated wavevectors could be missed, as could a weak one to a uniform strain.", "The Debye temperature is that of a Debye spectrum with the same mean frequency, and can lie far from the usual one, which rests on the sound waves.", "The dispersion's lines are in the reciprocal axes of the conventional cell, and run from Γ up to the wave that doubles the primitive cell. A point with * is interpolated, which is least sure for the lowest branches, and can make a real mode imaginary. At ζ = 0 the longitudinal modes have their shift for that direction. On a superlattice under 10 Å across, a low mode with * can be off by half or more, as one was in our test of HfVGe. The moments make some equivalent directions unlike. Each line is only one of those, and its indices don't say which.", "The vibrations are calculated without spin–orbit coupling, which can shift them with such heavy atoms.", "The remaining notes are on the crystal's structure and ground state.", "With spin–orbit coupling a gap in r²SCAN is usually too narrow, so it needn't be nearer the real one than the gap without.", "The magnetic orders were compared without spin–orbit coupling, which is strong on Ru, and can change which is lowest.", "r²SCAN can choose the wrong magnetic order, or give one to a crystal that really has none."], "caution": "The crystal's structure or ground state is in some doubt; see the notes after the results.", "structure": {"cell": {"a": 5.147, "c": 4.957}, "sites": [["Bi", "1a", 0, 0, 0], ["Ti", "1d", "1/3", "2/3", 0.5], ["Ru", "1f", "2/3", "1/3", 0.5], ["O", "6l", 0.3692, 0.0012, 0.2837]], "relaxed_in": "r²SCAN", "starting_structure": "a calculated one, made by putting other elements into a structure from the Materials Project or the Crystallography Open Database and relaxing it with the learned potential PET-OMat"}, "values": {"has_imaginary_modes": false, "highest_frequency_cm-1": 682, "optical_frequencies_at_gamma_cm-1": [70, 106, 106, 107, 182, 221, 223, 274, 274, 329, 329, 337, 390, 391, 423, 431, 432, 501, 501, 509, 600, 600, 652, 665], "frequencies_at_zone_boundary_cm-1": {"L": [45, 66, 77, 87, 119, 146, 189, 207, 216, 217, 253, 271, 295, 319, 356, 404, 426, 444, 468, 489, 508, 509, 552, 567, 640, 655, 658], "M": [54, 62, 67, 83, 119, 149, 200, 207, 233, 235, 271, 282, 284, 299, 346, 401, 436, 455, 464, 481, 503, 535, 550, 564, 645, 661, 682], "A": [67, 67, 80, 108, 108, 140, 143, 188, 191, 284, 285, 286, 297, 337, 337, 420, 423, 440, 468, 468, 509, 510, 545, 548, 633, 657, 679]}, "dispersion_cm-1": {"(ζ, 0, 0)": {"ζ = 0": [0, 0, 0, 70, 106, 107, 131, 182, 221, 223, 274, 308, 329, 337, 341, 390, 423, 429, 432, 496, 501, 509, 596, 600, 646, 652, 665], "ζ = 1/4*": [40, 53, 83, 85, 106, 141, 151, 181, 226, 230, 274, 300, 312, 321, 334, 392, 427, 444, 453, 483, 487, 521, 583, 587, 649, 657, 672], "ζ = 1/2": [54, 62, 67, 83, 119, 149, 200, 207, 233, 235, 271, 282, 284, 299, 346, 401, 436, 455, 464, 481, 503, 535, 550, 564, 645, 661, 682]}, "(ζ, ζ, 0)": {"ζ = 0": [0, 0, 0, 70, 106, 107, 131, 182, 221, 223, 274, 308, 329, 337, 341, 390, 423, 428, 432, 496, 501, 509, 596, 600, 646, 652, 665], "ζ = 1/3*": [50, 68, 80, 114, 126, 127, 191, 214, 245, 253, 269, 282, 283, 319, 342, 394, 439, 448, 460, 488, 504, 518, 536, 584, 647, 666, 669], "ζ = 1/2": [54, 62, 67, 83, 119, 149, 200, 207, 233, 235, 271, 282, 284, 299, 346, 401, 436, 455, 464, 481, 503, 535, 550, 564, 645, 661, 682]}, "(0, 0, ζ)": {"ζ = 0": [0, 0, 0, 77, 106, 107, 152, 221, 223, 244, 274, 274, 329, 329, 337, 390, 391, 431, 432, 433, 501, 501, 600, 600, 639, 652, 665], "ζ = 1/4*": [46, 53, 73, 90, 107, 108, 158, 204, 207, 255, 275, 285, 325, 332, 336, 405, 410, 437, 445, 445, 491, 509, 574, 587, 634, 658, 671], "ζ = 1/2": [67, 67, 80, 108, 108, 140, 143, 188, 191, 284, 285, 286, 297, 337, 337, 420, 423, 440, 468, 468, 509, 510, 545, 548, 633, 657, 679]}}, "density_of_states": {"bin_width_cm-1": 40, "percent_of_modes": [0, 10, 8, 6, 5, 7, 7, 9, 5, 1, 6, 9, 8, 5, 4, 1, 10, 0]}, "mean_frequency_cm-1": 342, "mean_frequency_by_element_cm-1": {"Bi": 81, "Ti": 267, "Ru": 250, "O": 413}, "debye_temperature_of_the_mean_frequency_K": 656, "widest_gap_cm-1": 27, "branch_groups": [{"branches": 15, "range_cm-1": [0, 361], "kinetic_energy_percent": {"O": 48, "Bi": 20, "Ti": 17, "Ru": 15}}, {"branches": 9, "range_cm-1": [388, 601], "kinetic_energy_percent": {"O": 89}}, {"branches": 3, "range_cm-1": [614, 682], "kinetic_energy_percent": {"O": 93}}], "zero_point_energy_meV_per_atom": 63.6, "vibrational_free_energy_meV_per_atom": {"50 K": 63, "100 K": 61, "200 K": 51, "298 K": 33, "600 K": -59, "1000 K": -236}, "vibrational_entropy_J_per_K_mol_atoms": {"50 K": 2.0, "100 K": 6.0, "200 K": 14.1, "298 K": 21.1, "600 K": 36.2, "1000 K": 48.4}, "isochoric_heat_capacity_J_per_K_mol_atoms": {"50 K": 3.7, "100 K": 8.2, "200 K": 15.4, "298 K": 19.4, "600 K": 23.3, "1000 K": 24.3}, "isochoric_specific_heat_at_298_K_J_per_g_K": 0.384, "mean_on_site_force_constant_N_per_m": {"Bi": 119, "Ti": 257, "Ru": 539, "O": 186}, "rms_displacement_along_one_axis_at_298_K_Å": {"Bi": 0.089, "Ti": 0.08, "Ru": 0.065, "O": 0.086}, "rms_displacement_along_one_axis_at_0_K_Å": {"Bi": 0.034, "Ti": 0.043, "Ru": 0.032, "O": 0.057}, "rms_displacement_by_axis_at_298_K_Å": {"Bi": {"c": 0.085, "perpendicular to c": 0.091}, "Ti": {"c": 0.095, "perpendicular to c": 0.072}, "Ru": {"c": 0.074, "perpendicular to c": 0.06}, "O": {"c": 0.09, "perpendicular to c": 0.084}}}, "ground_state": {"method": "r²SCAN", "program": "dft", "energy_above_hull_meV_per_atom": 0, "magnetic_order": "antiferromagnetic"}, "notes_on_the_results": {"notes": ["The optical frequencies at Γ are without the shift of the longitudinal modes, which takes none above the highest.", "The zone's boundary is listed only where a wave doubles the cell. The softest mode there has 76% of its kinetic energy on Bi, and moves the atoms mostly perpendicular to c. Bi moves furthest.", "The forces are those of its calculated antiferromagnetic order at 0 K.", "The remaining notes are on the crystal's structure and ground state.", "Without a U, the gap in r²SCAN of a compound with moments on an open d shell can be several times too narrow."]}, "run_times": {"this_property": ["r²SCAN single point, 128 runs (spin-polarised): from 20 s (18 atoms, 252 k-points) to 3.1 min (36 atoms, 126 k-points) on 16 vCPUs, summing to 3.0 h.", "PBEsol+U single point (18 atoms, 45 k-points, spin-polarised): 23 s on 4 vCPUs (AMD EPYC).", "PBEsol+U single point, 2 runs (18 atoms, spin-polarised): 19 s (192 k-points) and 27 s (180 k-points) on 16 vCPUs (AMD EPYC).", "PBEsol+U relaxation (18 atoms, 96 k-points, spin-polarised, 5 steps): 15 s on 16 vCPUs (AMD EPYC).", "PBEsol+U single point with band energies, 2 runs (18 atoms, 180 k-points, spin-polarised): 28 s (bands at 32 k-points) and 37 s (bands at 184 k-points) on 16 vCPUs (AMD EPYC).", "PBEsol+U DFPT permittivity and Born charges with their ground state (18 atoms, 180 k-points, further k-points of its own for the field's response, spin-polarised): 3.4 min on 16 vCPUs (AMD EPYC).", "phonopy, phonon spectrum and thermal properties from given force constants (9 atoms): 4 s on 4 vCPUs (AMD EPYC).", "phonopy, phonon density of states from given force constants (9 atoms): 3 s on 4 vCPUs (AMD EPYC).", "phonopy, phonon dispersion from given force constants (9 atoms): 2 s on 4 vCPUs (AMD EPYC).", "Together these used 50 vCPU-hours."]}}